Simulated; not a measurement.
{"formula": "Tm3Cu4Sn4", "space_group": "C2/m", "property": "orbital make-up of the electronic states", "method": {"name": "r²SCAN, with Löwdin's projections of the states", "program": "our DFT code", "known_error": "In our tests on 61 crystals, our DFT code and VASP agreed within 0.05 eV on a centre and 1 point on a share nine times in ten, but another choice of orbitals often changes a share by 10 to 60% of itself, and typically moves a centre by 0.1 eV, or by 0.3 for an early metal's d and 0.7 for a metal's p."}, "notes": ["Our DFT code projects the states on free atoms' orbitals, made orthogonal by Löwdin's method, and our own script averages over energy, so counts and shares are approximate.", "A shell's centre is the mean energy of the middle 80% of its filled states, over all its element's atoms, and its marks are the means around their 10% and 90% points. Its count includes its share of the bonds, so a formally empty shell has one too.", "Energies are from the Fermi level, and states are counted down to −12 eV, or −17 for Tm 5d, Sn 5s and Sn 5p. A shell may have gaps between its marks, so its centre is a mean and needn't be a level. Weight in a distant band can pull a mark far out, and the centre too.", "Densities of states are of both spins, and are converged to about 5%, except beside narrow peaks and in dips. Those at the Fermi level are averaged over about 0.1 eV, so beside a steep edge they take in its tail.", "The rest of the states lies in shells that aren't named, such as most elements' outer s, or in no orbital, as between the atoms. Most metals' empty p shells aren't projected on, so their neighbours' counts and shares take in part of that weight.", "The d shell of Tm is wide enough to take in part of the neighbours' states, so its weight in the filled states and at the Fermi level can be too high.", "These states are calculated without spin–orbit coupling, which would split Sn 5p.", "The remaining notes are on the crystal's structure and ground state.", "Tm is calculated as trivalent, with its 4f electrons held in the core, so their moment and levels are left out. Its PAW file is pslibrary's, regenerated with an added f projector that was set by agreement with VASP.", "r²SCAN puts grey tin, the reference for Sn, about 0.1 eV per atom too far below white tin, the metal (against the real difference in Mehl et al., arXiv:2010.07168). So a metal's formation energy can be about 0.1 eV too high for each Sn atom, as our fit to measured intermetallics also finds, with a wide scatter. That changes its energy above the hull only where elemental Sn is a competing phase.", "The ground state's values with spin–orbit coupling are our DFT code's without it, plus the changes that VASP finds in r²SCAN, since our DFT code can't add it with our PAW files that hold 4f electrons in the core."], "structure": {"cell": {"a": 15.948, "b": 4.382, "c": 6.902, "beta": 114.68}, "sites": [["Tm", "2a", 0, 0, 0], ["Tm", "4i", 0.1301, 0, 0.6478], ["Cu", "4i", 0.3129, 0, 0.6174], ["Cu", "4i", 0.344, 0, 0.0217], ["Sn", "4i", 0.2177, 0, 0.1962], ["Sn", "4i", 0.4877, 0, 0.6911]], "relaxed_in": "r²SCAN", "starting_structure": "a calculated one from the Materials Project"}, "values": {"filled_shells": {"Tm 5d": {"electrons_per_atom": 2.2, "centre_eV": -2.56, "lower_mark_eV": -7.2, "upper_mark_eV": -0.5}, "Cu 3d": {"electrons_per_atom": 9.7, "centre_eV": -3.3, "lower_mark_eV": -4.1, "upper_mark_eV": -2.4}, "Sn 5s": {"electrons_per_atom": 1.4, "centre_eV": -8.02, "lower_mark_eV": -9.7, "upper_mark_eV": -3.5}, "Sn 5p": {"electrons_per_atom": 3.2, "centre_eV": -2.93, "lower_mark_eV": -5.7, "upper_mark_eV": -0.9}}, "states_at_the_fermi_level_per_eV_per_atom": 0.21, "mean_states_per_eV_per_atom_in_ranges_from_the_fermi_level": {"−1.5 to 0 eV": 0.48, "−0.3 to 0 eV": 0.24, "0 to 0.3 eV": 0.17, "0 to 1.5 eV": 0.28}, "shares_at_the_fermi_level_percent": {"Tm 5d": 48, "Sn 5p": 30, "Cu 3d": 12, "Sn 5s": 2, "the rest": 9}, "states_at_the_fermi_level_per_eV_per_atom_of_its_element": {"Tm 5d": 0.36, "Cu 3d": 0.066, "Sn 5s": 0.012, "Sn 5p": 0.17}}, "ground_state": {"method": "r²SCAN", "program": "our DFT code", "energy_above_hull_meV_per_atom": 25, "magnetic_order_without_4f_moments": "none"}, "notes_on_the_results": {"notes": ["Within 1.5 eV of the Fermi level the density of states, per eV and atom and averaged over about 0.1 eV, is highest (0.75) at −1.40 eV. Within 1.5 eV of the Fermi level it is lowest (0.16) at +0.20 eV."]}, "run_times": {"this_property": ["Our DFT code, r²SCAN single point with density of states (11 atoms, 486 k-points, 2,816-point k-mesh for the density of states): 1.7 min on 16 vCPUs (AMD EPYC)."]}}